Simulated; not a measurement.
{"defect": "a vacancy of O", "place": "6.5 Å from the electrode's outer plane at interface 2, in the orthorhombic Hf₀.₅Zr₀.₅O₂", "stack": "orthorhombic Hf₀.₅Zr₀.₅O₂ between W(001) electrodes with 6.0 more O per nm²", "series": ["A vacancy of O (3-fold in the interior), in a stack of orthorhombic Hf₀.₅Zr₀.₅O₂ between W(001) electrodes with 6.0 more O per nm², by its depth"], "model": "The clean cell has 274 atoms and an area of 133 Å², with sides of 11.4 and 11.7 Å. It repeats the electrode and the oxide with no vacuum, so it's a shorted capacitor with two interfaces, whose outer planes of metal are 18.6 Å apart. The electrode is 6 atomic planes of bcc W(001). It's strained by +3.0% and −1.2% in the plane, to fit the oxide, which has r²SCAN's lattice. The oxide has 8 O atoms beyond its formula for each interface. Its interior is polarised across the layers, from interface 2 towards interface 1, and its planes of Hf and Zr alternate. From interface 1 to 2, its planes of 10 cations have 18, 20, 20, 20, 20, 20 and 18 O atoms before, between and after them. The learned potential PET-MAD annealed its faces from 2200 K, with springs that kept the electrode whole and the layers from mixing. r²SCAN took the lowest of 3 such stacks, tried 14 local disturbances on it (none of the last round lowered it by over 0.06 eV), and relaxed its atoms and period. It is one model, and a real interface has many structures. ", "method": "Plane-wave PAW DFT, with waves that fade out about a cutoff of 510 eV and end at 561, a shifted 2×2×1 k-mesh and 0.2 eV of Gaussian smearing, extrapolated to none. The meta-GGA r²SCAN and the screened hybrid HSE06 each relaxed all the atoms, and the meta-GGA LAK is a single point on r²SCAN's structures. Each functional's last run had a search for lower electronic states, and a free spin unless a note says otherwise. A hybrid gives the oxide the widest gap of these, and is the least suited to the metal. The learned potential PET-MAD relaxed 8 starts at this site. r²SCAN relaxed 1 of the resulting forms and the unrelaxed site, and then the lowest with its ions moved as for a higher and a lower charge. HSE06 began from r²SCAN's lowest, from any near rival of another charge, from the unrelaxed site, and with those moves if a level lay near the Fermi level. Before r²SCAN's lowest form was chosen, another learned potential relaxed 64 distortions of the best so far, which gave no new form to try. The lattice is the clean stack's. Every formation energy includes r²SCAN's step to a 4×4×1 mesh, which is −0.01 eV. The oxide's band edges are its bulk's in the same functional, lined up by the potential at its inner atoms. The cell is neutral, so any charge on the defect comes from the electrodes, whose Fermi level sets it. Every value is for this cell's 7.5 × 10¹³ defects per cm², with no correction to a lone defect. Inside the oxide that density favours smaller charges, lowers a positive defect's levels and raises a negative one's. No value has vibrations or temperature.", "known_errors": "Against 10 measured barriers for electrons, in stacks with stoichiometric interfaces, HSE06 was 1.34 eV off on average (42% of their size), mostly too low. That failed our check, as it did no better between like cases than predicting no change. Against 8 measured barriers for electrons, in stacks with oxidised interfaces, HSE06 was 0.80 eV off on average (25% of their size), mostly too low. That failed our check, as it did no better between like cases than predicting no change. A defect's shift of the barrier had the measured sign in 9 of 9 cases in HSE06, as a median over sites, though 7 of those medians were under 0.1 eV. No formation energy or size of a shift was checked. Where this model's barriers differ from a real gate's, a defect inside the oxide can take another charge there, and its energy differs by about its charge times that. In r²SCAN, doubling the cell's area (at one k-point) lowered the formation energies of charged defects inside the oxide by 0.07 to 0.21 eV in HfO₂ (four cases, averaging 3.5% of their mean size) and by 0.4 to 0.5 eV in SiO₂ (three, 23%). It moved two in amorphous Al₂O₃ by −0.1 and +0.7 eV, the second of which had rebuilt the small cell's glass, and two at an interface by up to 0.06 eV. A harder search, from other random starts, agreed within 0.02 eV in 22 of 23 sampled cases, and lowered one O vacancy in a glass by 1.4 eV (23%). Both used only PET-MAD. Further starts from another learned potential lowered 5 of 50 cases by over 0.1 eV, by a median of 0.4 eV (19%) and up to 4.8, and the method says whether this case had those. No search annealed, so a lower form can still be missed, above all in a glass.", "notes": ["In HSE06 and r²SCAN the bonding also changed over 5 Å from the defect (8 bonds), which is particular to this model, and the bands' shifts include that dipole. Atoms there moved by up to 0.7 Å, so in another cell the energy could differ by half an eV or more.", "In LAK the spins of far atoms differ from the clean stack's, which adds noise to that energy."], "conventions": "A formation energy exchanges atoms with O₂ molecules. Edges and peaks count from the Fermi level, and the near atoms' places from the defect, with z rising through the oxide from interface 1 to 2. The barrier runs from the Fermi level to the oxide's conduction edge, and HSE06's is for its own relaxed stack. The bands' shift fades towards a far electrode because the two are shorted. A peak is one in the density of Kohn–Sham states on the oxide's atoms near the defect, between −5 and +2.8 eV, and isn't a charge transition level. An orbital of both spins that lay wholly on those atoms would count as two states. The defect's charge state counts from the clean site, and is inferred from the count of electrons, the spin and the electrode's gain of Bader electrons, where those agree. Other charge states are given if they were found within 0.7 eV in r²SCAN, or 0.35 in HSE06. The electrode's gain is a tenth to four fifths of the charge, since the oxide's polarisation offsets part of it, and its outer layer can take part. The energy of moving this site's O atom elsewhere is the vacancy's formation energy plus that of the O in its new place, in a separate cell with r²SCAN's structure, so the two don't interact. A negative scavenging energy means that the electrode's interior would take it. An O that is added at the interface often takes another's site and pushes that one along it or into the oxide, so its energy depends on this model's structure.", "the_site_in_the_clean_stack_in_r²SCAN": [{"atom": "O207", "bonds_angstrom": ["Zr 2.03", "Hf 2.07", "Zr 2.21"], "bader_charge": -1.34}], "formation_energy_eV": {"HSE06": 5.03, "LAK": 5.21, "r²SCAN": 5.33}, "inferred_charge_state": {"HSE06": "+2", "LAK": "+2", "r²SCAN": "+2"}, "other_charge_states_found_eV_higher": {"LAK": {"+1": 0.65}, "r²SCAN": {"+1": 0.67}}, "scavenging_energies_eV": {"between the electrode's inner atoms": {"HSE06": 5.32, "LAK": 5.52, "r²SCAN": 5.23}}, "moving_its_O_to_the_nearer_interface_eV": {"HSE06": 1.98, "LAK": 2.32, "r²SCAN": 2.09}, "electron_barrier_of_the_clean_interface_eV": {"HSE06": 2.02, "LAK": 1.74, "r²SCAN": 1.69}, "agreement_of_the_functionals": {"formation_energy": "the same sign in all, with a spread of 0.30 eV, or 6% of its mean size"}, "relaxed_structure": {"HSE06": {"bonds_angstrom": {"Zr209": {"O229": 2.04, "O219": 2.09, "O224": 2.11, "O193": 2.14, "O238": 2.14, "O200": 2.19, "O189": 2.44}, "Hf188": {"O163": 2.06, "O169": 2.07, "O198": 2.09, "O168": 2.1, "O178": 2.17, "O194": 2.25, "O200": 2.56}, "Zr218": {"O208": 2.03, "O194": 2.03, "O238": 2.03, "O227": 2.05, "O197": 2.26, "O223": 2.4, "O237": 2.42}}, "distances_across_the_vacancy_angstrom": {"Hf188–Zr218": {"now": 3.78, "clean": 3.44}, "Zr209–Zr218": {"now": 4.0, "clean": 3.72}, "Zr209–Hf188": {"now": 3.9, "clean": 3.72}}, "new_bonds_between_host_atoms_angstrom": {"W1–O258": 2.33, "W3–O249": 2.19, "W4–O269": 2.29, "W10–O272": 2.17, "Hf188–O200": 2.56, "Zr209–O238": 2.14, "Zr210–O229": 2.37, "Zr212–O231": 2.52, "Zr215–O234": 2.61, "Zr218–O237": 2.42, "Hf241–O273": 2.35, "Hf248–O253": 2.1, "Hf248–O268": 2.06}, "broken_bonds_angstrom": {"W2–O255": 3.09, "W4–O273": 3.15, "W8–O253": 2.95, "W11–O268": 3.1, "O238–Hf248": 3.19}, "largest_move_of_a_host_atom_angstrom": {"within 5 Å": 1.03, "beyond": 0.72}, "near_atoms_angstrom": {"O238": [-0.06, -0.81, 1.56], "Zr209": [1.83, 0.09, 1.06], "Hf188": [-0.71, 1.11, -1.73], "O200": [1.26, 1.76, -0.24], "O194": [-2.29, 0.23, -0.39], "Zr218": [-1.94, -1.26, 0.95], "O178": [-0.51, -0.97, -2.33], "O189": [1.87, -1.93, -0.3], "O198": [-1.21, 2.54, -0.29], "O208": [-0.93, -2.68, -0.08], "O229": [0.96, 1.45, 2.31], "O169": [1.12, 1.09, -2.69], "Hf179": [0.43, -2.66, -1.62], "O223": [-2.28, 0.68, 2.31], "O193": [3.39, 0.29, -0.38], "Zr210": [0.62, 3.36, 0.95], "O219": [2.19, -1.5, 2.37], "O163": [-2.35, 0.7, -2.9], "O168": [-0.89, 2.88, -2.85], "O237": [-1.38, -3.06, 2.47], "O224": [3.46, 0.79, 2.2], "O197": [-3.6, -2.09, -0.34], "O227": [-3.49, -1.69, 2.22]}}, "r²SCAN": {"bonds_angstrom": {"Zr209": {"O229": 2.05, "O219": 2.1, "O224": 2.11, "O193": 2.14, "O238": 2.15, "O200": 2.19, "O189": 2.41}, "Hf188": {"O163": 2.06, "O169": 2.06, "O198": 2.08, "O168": 2.1, "O178": 2.17, "O194": 2.26, "O200": 2.55}, "Zr218": {"O208": 2.03, "O238": 2.04, "O194": 2.04, "O227": 2.05, "O197": 2.26, "O223": 2.39, "O237": 2.42}}, "distances_across_the_vacancy_angstrom": {"Hf188–Zr218": {"now": 3.78, "clean": 3.44}, "Zr209–Zr218": {"now": 4.0, "clean": 3.72}, "Zr209–Hf188": {"now": 3.89, "clean": 3.72}}, "new_bonds_between_host_atoms_angstrom": {"W1–O258": 2.34, "W3–O249": 2.19, "W4–O269": 2.31, "W10–O272": 2.18, "Hf188–O200": 2.55, "Zr209–O238": 2.15, "Zr210–O229": 2.39, "Zr211–O230": 2.79, "Zr212–O231": 2.51, "Zr215–O234": 2.59, "Zr218–O237": 2.42, "Hf241–O273": 2.35, "Hf248–O253": 2.11, "Hf248–O268": 2.08}, "broken_bonds_angstrom": {"W2–O255": 3.09, "W4–O273": 3.14, "W8–O253": 2.92, "W11–O268": 3.07, "O238–Hf248": 3.18}, "largest_move_of_a_host_atom_angstrom": {"within 5 Å": 1.03, "beyond": 0.72}}}, "other_minima_without_the_electronic_search": {"HSE06": [{"eV_higher": 0.73, "spin_in_the_oxide_muB": 1.0}], "r²SCAN": [{"eV_higher": 0.05}, {"eV_higher": 0.67, "spin_in_the_oxide_muB": 0.9}]}, "electrons": {"HSE06": {"oxide_edges_nearest_the_defect_in_the_clean_stack_eV": {"valence": -3.65, "conduction": 1.91}, "those_edges_as_the_layer_of_defects_shifts_them_eV": {"valence": -3.83, "conduction": 1.73}, "peaks_that_it_adds_in_that_gap": "none found", "bader_electrons_gained_by_the_electrode": 0.83, "bader_charges": {"Zr209": 2.72, "Hf188": 2.76, "Zr218": 2.71}, "their_changes_from_the_clean_stack": {"Zr209": -0.03, "Hf188": -0.02, "Zr218": -0.03}, "spin_on_the_near_atoms_muB": 0.0, "shift_of_the_oxide's_bands_eV_by_distance_from_that_interface": {"4 Å": -0.24, "7 Å": -0.16, "10 Å": -0.08, "12 Å": -0.06, "15 Å": -0.04}}, "LAK": {"oxide_edges_nearest_the_defect_in_the_clean_stack_eV": {"valence": -2.98, "conduction": 1.59}, "those_edges_as_the_layer_of_defects_shifts_them_eV": {"valence": -3.15, "conduction": 1.43}, "peaks_that_it_adds_in_that_gap": "none found", "bader_electrons_gained_by_the_electrode": 0.85, "bader_charges": {"Zr209": 2.71, "Hf188": 2.76, "Zr218": 2.7}, "their_changes_from_the_clean_stack": {"Zr209": -0.03, "Hf188": -0.02, "Zr218": -0.03}, "spin_on_the_near_atoms_muB": 0.0, "shift_of_the_oxide's_bands_eV_by_distance_from_that_interface": {"4 Å": -0.23, "7 Å": -0.15, "10 Å": -0.07, "12 Å": -0.04, "15 Å": -0.04}}, "r²SCAN": {"oxide_edges_nearest_the_defect_in_the_clean_stack_eV": {"valence": -2.9, "conduction": 1.55}, "those_edges_as_the_layer_of_defects_shifts_them_eV": {"valence": -3.05, "conduction": 1.4}, "peaks_that_it_adds_in_that_gap": "none found", "bader_electrons_gained_by_the_electrode": 0.8, "bader_charges": {"Zr209": 2.67, "Hf188": 2.71, "Zr218": 2.67}, "their_changes_from_the_clean_stack": {"Zr209": -0.02, "Hf188": -0.02, "Zr218": -0.03}, "spin_on_the_near_atoms_muB": 0.0, "shift_of_the_oxide's_bands_eV_by_distance_from_that_interface": {"4 Å": -0.22, "7 Å": -0.15, "10 Å": -0.07, "12 Å": -0.04, "15 Å": -0.03}}}, "run_times": ["search of the defect's forms with the learned potential PET-MAD, 3 runs (273 to 275 atoms): 174 to 685 s each on 16 vCPUs (AMD EPYC, Intel Xeon).", "relaxation with r²SCAN, 19 runs (273 to 275 atoms): 97 to 1,480 s each on 32 vCPUs (AMD EPYC, Intel Xeon).", "single point with r²SCAN, 9 runs (273 to 275 atoms): 347 to 1,729 s each on 32 vCPUs (AMD EPYC, Intel Xeon).", "relaxations with a learned potential, and not DFT, 3 runs (273 to 275 atoms): 10 to 14 s each on one shared H100.", "single point with HSE06, 4 runs (274 to 275 atoms): 232 to 420 s each on one H200.", "relaxation with HSE06, 5 runs (273 to 274 atoms): 59 to 385 s each on one H100.", "single point with HSE06 (273 atoms): 243 s on one H100.", "single point with LAK, 5 runs (273 to 275 atoms): 2,301 to 5,529 s each on 32 vCPUs (AMD EPYC, Intel Xeon).", "survey of an interstitial's places with the learned potential PET-MAD, 2 runs (275 atoms): 185 to 236 s each on 16 vCPUs (AMD EPYC).", "single point with PBEsol, 3 runs (274 to 275 atoms): 509 to 1,159 s each on 32 vCPUs (AMD EPYC, Intel Xeon)."]}